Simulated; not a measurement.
{"title": "On amorphous HfF₄, CCl₄ hands one Cl to one Hf atom, and leaves with one of the surface's halogen atoms", "sort": "barrier of a ligand exchange", "process": "A model of a step in thermal atomic layer etching. Materials and reagents are varied systematically, so this pair needn't be a known or workable etch.", "equation": "F* + CCl₄ → Cl* + CFCl₃", "notation": "A star marks what is bound to the surface. Each gas is the one written molecule, though some would condense or form dimers, as those of Al and Ga do strongly.", "surface": "amorphous HfF₄. The reacting atom is one of the top Hf atoms, chosen for its low coordination. It starts with 6 F as neighbours, of which 2 F are terminal. Only paths that hand the ligand to that atom were searched.", "series": [{"series": "On fluorides and fluorinated surfaces, CCl₄ hands one Cl to a metal atom, and leaves with one of the surface's halogen atoms", "what_changes": "the surface", "here": "amorphous HfF₄"}, {"series": "On surfaces of HfF₄, CCl₄ hands one Cl to a metal atom, and leaves with one of the surface's halogen atoms", "what_changes": "the face or the site", "here": "amorphous HfF₄"}, {"series": "On amorphous HfF₄, a reagent hands one Cl to one Hf atom, and leaves with one of the surface's halogen atoms", "what_changes": "the reagent", "here": "CCl₄"}, {"series": "On amorphous HfF₄, MCl₄ hands one Cl to one Hf atom, and leaves with one of the surface's halogen atoms", "what_changes": "the central atom M", "here": "C"}], "method": {"slab": "The slab is the lowest of 16 melts that were quenched within about 25 ps by the learned potential PET-MAD with D3(BJ). Both its sides were relaxed in r²SCAN+rVV10 before its lowest atoms were held. For this record DFT relaxed all but the 41 held atoms of the slab's 105 (Hf₂₁F₈₄), in a periodic cell of 11.80 by 11.80 Å at 90° (1.39 nm²) that is 27.5 Å high.", "dft": "Plane-wave PAW DFT, with a cutoff of 570 eV (around which the plane waves fade out), the Γ point alone, Gaussian smearing of 0.02 eV and a dipole correction. Each gas is one molecule in a box, at the same cutoff. Structures were converged on r²SCAN+rVV10's own forces, to 0.03 eV/Å unless a doubt says otherwise, by our optimiser, in which a learned potential only chooses the next point. Each energy is then a single point with a search for lower electronic states, magnetic ones included. The values in HSE06-D3(BJ), rev-vdW-DF2, RPBE and ωB97M-V are such single points on r²SCAN+rVV10's structures, and not those methods' own minima or saddles. RPBE has no dispersion term, so can put a state that dispersion binds, as it does a large adsorbed molecule, far too high.", "search": "Paths were searched with the potential PET-MAD (PET-MAD-S 1.6, learned from r²SCAN without spin), with D3(BJ) added. From 56 choices of reacting atoms it relaxed 208 poses with the bonds half made, tried to climb from 31 of them to saddles, and drove the bonds from 20 other starts, and found 19 paths, repeats included. The choices were of these sorts: C goes to a terminal F of the same Hf atom; C goes to a bridging F of the same Hf atom; C goes to a bridging F that isn't bonded to that Hf atom; C goes to a terminal F that isn't bonded to that Hf atom. 2 of the lowest paths were then tried in the DFT run that was kept. The record gives one that runs downhill from the gas if there is one, and otherwise the lowest, preferring those without side reactions. Each saddle has a negative curvature in DFT, and was followed down on both sides. A lower path, or another reaction altogether, may exist. Any barrier between the gas and the path's start wasn't searched for in DFT. Where a path's products lie above its saddle, it was ranked mostly by their energy in the potential. The potential also searched for deeper bound states, from about 30 starts in which the ligand had already passed. In r²SCAN+rVV10, none had a rise to the products over 0.1 eV above the path's largest.", "zero_point_terms": "They are harmonic, from the vibrations of 12 atoms at and around the reacting bonds, with all the others held.", "warnings": "The optimiser's points go through the program's interface for dynamics, which can warn of a trajectory's energy whenever the search jumps to an unrelated structure. A real change of electronic state at a given structure shows against its single point, and is then listed as a doubt."}, "known_errors": ["This sort missed our check against the temperatures at which chlorosilanes begin to exchange Cl for F on fluoride powders, which tests only an order. Over 14 cases, the path's highest point over the free reagent in r²SCAN+rVV10 put 16 of 22 like pairs (73%) in the measured order, where the mark was 75% and chance gives 50%. No other reagent or sort of surface was tested. Si(CH₃)₄, which doesn't react, lay above SiCl₄ on 5 of the 5 fluorides that have both values, where the mark was 5 of 6. No single step's measured barrier was found.", "A search with twice the effort and another seed led DFT to a highest saddle or a product over 0.1 eV lower in 8 of 28 repeated cases (by up to 1.19 eV), and to another sort of outcome in 3. On bare oxides alone, it found a lower one in 4 of 7. A finer k-mesh changed 14 cases' energies by 0.003 eV on average (0.4% of their mean size), and by at most 0.01.", "Molecules and crystals passed our check of the changes between like cases, against measured or tabulated enthalpies, which include the vibrations that these energies lack. r²SCAN+rVV10's mean errors, with their shares of the enthalpies' mean size, were 0.17 eV (5%) for 19 sublimations of halides, 0.10 eV (9%) for 13 gaseous dimers and adducts, 0.31 eV (33%) for 9 gas reactions that each exchange two to four F for Cl (half of it from InF₃ alone) and 0.33 eV (35%) for 4 reactions that form gaseous acetylacetonates. In the first two groups its values mostly lie above the enthalpies. On r²SCAN+rVV10's structures the four shares were 4, 8, 50 and 52% in HSE06-D3(BJ); 11, 10, 39 and 46% in rev-vdW-DF2; 43, 42, 41 and 53% in RPBE; 4, 5, 35 and 24% in ωB97M-V.", "Energies are electronic ones, extrapolated to no smearing, with no zero-point, thermal or entropy terms and no spin–orbit coupling. They hold for this slab and coverage, and the slab's size wasn't varied for this case."], "doubts": ["An amorphous surface has many unlike sites, and this is one site of one small model.", "Some of these results are doubtful; see the notes after them."], "reacting_bonds": {"site_and_mechanism": "C goes to a terminal F of the same Hf atom", "bonds_to_form": ["Cl110–Hf101", "C106–F58"], "bonds_to_break": ["C106–Cl110"], "bonds_free_to_break_or_stay": ["F58–Hf101"]}, "outcome": "Two saddles were found on the path. The path goes by way of an ion pair: in intermediate 1, CCl₃ is held as a cation, with a Bader charge of +0.8.", "values": [{"quantity": "barrier", "definition": "The energy of saddle 1 less that of the adsorbed complex. It's the path's largest rise from a minimum to a later saddle. The path itself starts 0.05 eV above the latter, and no barrier between those two was calculated.", "eV": {"r²SCAN+rVV10": 0.48, "HSE06-D3(BJ)": 0.71, "rev-vdW-DF2": 0.54, "RPBE": 0.74, "ωB97M-V": 0.73}, "agreement": "The slab's 4 methods with dispersion span 0.25 eV, or 52% of r²SCAN+rVV10's value.", "zero_point_term_to_add_eV": {"r²SCAN+rVV10": 0.0}}, {"quantity": "saddle's energy from the gas", "definition": "The energy of saddle 1 less that of the reactants apart. It's negative where the saddle lies below the gas's level.", "eV": {"r²SCAN+rVV10": -0.01, "HSE06-D3(BJ)": 0.26, "rev-vdW-DF2": 0.2, "RPBE": 1.15, "ωB97M-V": 0.24}, "agreement": "The slab's 4 methods with dispersion lie on both sides of zero, and span 0.27 eV.", "zero_point_term_to_add_eV": {"r²SCAN+rVV10": 0.03}}, {"quantity": "reverse barrier", "definition": "The energy of saddle 1 less that of the path's end. It's the largest such rise on the way back from the path's end.", "eV": {"r²SCAN+rVV10": 0.31, "HSE06-D3(BJ)": 0.48, "rev-vdW-DF2": 0.2, "RPBE": 0.25, "ωB97M-V": 0.55}, "agreement": "The slab's 4 methods with dispersion span 0.35 eV, or 113% of r²SCAN+rVV10's value.", "zero_point_term_to_add_eV": {"r²SCAN+rVV10": -0.02}}, {"quantity": "largest rise", "definition": "Each method's own largest rise from one state to a later one, between the reactants and the products, among the states that it calculated. In r²SCAN+rVV10 it's from the adsorbed complex to saddle 1.", "eV": {"r²SCAN+rVV10": 0.48, "HSE06-D3(BJ)": 0.71, "rev-vdW-DF2": 0.54, "RPBE": 1.15, "ωB97M-V": 0.73}, "agreement": "The slab's 4 methods with dispersion span 0.25 eV, or 52% of r²SCAN+rVV10's value.", "zero_point_term_to_add_eV": {"r²SCAN+rVV10": 0.0}}, {"quantity": "adsorption energy", "definition": "The energy of the adsorbed complex less that of the reactants apart. It's negative where the gas binds, before it reacts. Only places near the reacting sites were searched.", "eV": {"r²SCAN+rVV10": -0.49, "HSE06-D3(BJ)": -0.45, "rev-vdW-DF2": -0.34, "RPBE": 0.41, "ωB97M-V": -0.49}, "agreement": "The slab's 4 methods with dispersion agree on the sign, and span 0.15 eV, or 31% of r²SCAN+rVV10's value. RPBE, without dispersion, has the opposite sign to r²SCAN+rVV10.", "zero_point_term_to_add_eV": {"r²SCAN+rVV10": 0.02}}, {"quantity": "reaction energy", "definition": "The energy of the products apart less that of the reactants apart. It's negative where the step releases energy. The surface after was relaxed from this path's end, and may not be in its lowest form.", "eV": {"r²SCAN+rVV10": -0.08, "HSE06-D3(BJ)": -0.08, "rev-vdW-DF2": 0.05, "RPBE": 0.11, "ωB97M-V": -0.04}, "agreement": "The slab's 4 methods with dispersion disagree on the sign, and span 0.13 eV. RPBE, without dispersion, has the opposite sign to r²SCAN+rVV10.", "zero_point_term_to_add_eV": {"r²SCAN+rVV10": 0.03}}, {"quantity": "reaction energy before anything leaves", "definition": "The energy of the path's end less that of the reactants apart.", "eV": {"r²SCAN+rVV10": -0.33, "HSE06-D3(BJ)": -0.22, "rev-vdW-DF2": 0.0, "RPBE": 0.9, "ωB97M-V": -0.31}, "agreement": "The slab's 4 methods with dispersion span 0.33 eV, or 100% of r²SCAN+rVV10's value. RPBE, without dispersion, has the opposite sign to r²SCAN+rVV10.", "zero_point_term_to_add_eV": {"r²SCAN+rVV10": 0.04}}, {"quantity": "desorption energy of what leaves", "definition": "The energy of the products apart less that of the path's end. It includes the surface's relaxation afterwards, and no barrier to it was searched for.", "eV": {"r²SCAN+rVV10": 0.25, "HSE06-D3(BJ)": 0.14, "rev-vdW-DF2": 0.05, "RPBE": -0.78, "ωB97M-V": 0.27}, "agreement": "The slab's 4 methods with dispersion agree on the sign, and span 0.22 eV, or 88% of r²SCAN+rVV10's value. RPBE, without dispersion, has the opposite sign to r²SCAN+rVV10.", "zero_point_term_to_add_eV": {"r²SCAN+rVV10": -0.02}}], "rate_constants": {"about": "log₁₀ of rates in s⁻¹ over one saddle at one site, by harmonic transition-state theory. Each takes its method's energies, and r²SCAN+rVV10's quantum vibrations of the atoms that the zero-point terms cover, with those under 50 cm⁻¹ raised to that. The spread is that of the methods with dispersion. It isn't the whole error, since tunnelling, other paths, anharmonic motion and the other atoms' entropy are left out. None is given where a barrier is too low for the theory, or from a molecule that the method binds by under 3kT. They haven't been checked against measurements, and aren't rates of growth or etching.", "tables": [{"of": "From the gas over saddle 1. It's for a free site and an ideal gas at 1 Torr, and holds while adsorbed molecules mostly desorb again. None is given where they would mostly fill the site.", "rates": [{"celsius": 150, "log10_per_second": {"r²SCAN+rVV10": 0.5, "HSE06-D3(BJ)": -2.7, "rev-vdW-DF2": -2.0, "RPBE": -13.4, "ωB97M-V": -2.5}, "spread_in_decades": 3.2}, {"celsius": 250, "log10_per_second": {"r²SCAN+rVV10": 0.7, "HSE06-D3(BJ)": -1.9, "rev-vdW-DF2": -1.3, "RPBE": -10.5, "ωB97M-V": -1.8}, "spread_in_decades": 2.6}, {"celsius": 350, "log10_per_second": {"r²SCAN+rVV10": 0.8, "HSE06-D3(BJ)": -1.3, "rev-vdW-DF2": -0.9, "RPBE": -8.6, "ωB97M-V": -1.2}, "spread_in_decades": 2.1}]}, {"of": "From the adsorbed complex over saddle 1. The molecule can desorb instead, so this doesn't rank gases by how readily they react.", "rates": [{"celsius": 150, "log10_per_second": {"r²SCAN+rVV10": 6.3, "HSE06-D3(BJ)": 3.6, "rev-vdW-DF2": 5.6, "RPBE": null, "ωB97M-V": 3.3}, "spread_in_decades": 3.0}, {"celsius": 250, "log10_per_second": {"r²SCAN+rVV10": 7.4, "HSE06-D3(BJ)": 5.2, "rev-vdW-DF2": 6.8, "RPBE": null, "ωB97M-V": 5.0}, "spread_in_decades": 2.4}, {"celsius": 350, "log10_per_second": {"r²SCAN+rVV10": 8.2, "HSE06-D3(BJ)": 6.3, "rev-vdW-DF2": 7.7, "RPBE": null, "ωB97M-V": 6.2}, "spread_in_decades": 2.0}]}, {"of": "Backwards from the path's end over saddle 1. The molecule can desorb instead, so this doesn't rank gases by how readily they react.", "rates": [{"celsius": 150, "log10_per_second": {"r²SCAN+rVV10": 9.1, "HSE06-D3(BJ)": 7.1, "rev-vdW-DF2": null, "RPBE": null, "ωB97M-V": 6.3}}, {"celsius": 250, "log10_per_second": {"r²SCAN+rVV10": 9.8, "HSE06-D3(BJ)": null, "rev-vdW-DF2": null, "RPBE": null, "ωB97M-V": 7.5}}, {"celsius": 350, "log10_per_second": {"r²SCAN+rVV10": 10.3, "HSE06-D3(BJ)": null, "rev-vdW-DF2": null, "RPBE": null, "ωB97M-V": 8.4}}]}]}, "notes": ["Where two minima follow each other on the path, the saddle between them wasn't located. They can differ in conformation or in bonding.", "The first search's path had its top at -0.01 eV from the reactants apart in r²SCAN+rVV10, and a saddle at which none of the step's bonds was clearly changing. So the search was repeated from another seed. That gave a path whose saddles and end reach -0.02 eV, and whose reaction energy is -0.08 eV. It may have had no saddle, or a higher start. It was less sound or not clearly better, so this record gives the first. The first's reaction energy is -0.08 eV."], "states": {"about": "All of these are r²SCAN+rVV10's, unless a key names another method. An atom's number is its place in the cell, and a bonded neighbour is any atom within about 1.3 times the sum of the covalent radii, which at a saddle can be a mere contact. Energies count from the surface before the step, with any arriving gas far away. An imaginary wavenumber is from DFT's curvature along a direction that the optimiser's model gave, so its size is a lower limit. A slab's gap and edges are those of the whole thin slab at its k-points, surface states and underside included, so they aren't the material's own. Where a molecule has no bound empty level, its LUMO is a state of its box. The dipole is the whole cell's, and is positive where its positive end is on top.", "in_order": [{"state": "the surface before the step", "is": "a minimum", "lengths_Å": {"F58–Hf101": 1.88}, "bonded_neighbours_Å": {"F58": "Hf101 1.88", "Hf101": "F58 1.88, F29 1.88, F81 2.06, F43 2.08, F40 2.08, F64 2.14"}, "bader_charges_e": {"F58": -0.68, "Hf101": 2.89}, "gap_eV": {"r²SCAN+rVV10": 6.51, "HSE06-D3(BJ)": 8.09}, "band_edges_from_the_vacuum_eV": {"r²SCAN+rVV10": {"highest_filled": -10.42, "lowest_empty": -3.9}, "HSE06-D3(BJ)": {"highest_filled": -11.54, "lowest_empty": -3.45}}, "dipole_e_Å": 0.31}, {"state": "the arriving gas", "is": "a molecule of CCl₄", "lengths_Å": {"C106–Cl110": 1.77}, "bonded_neighbours_Å": {"C106": "Cl110 1.77, Cl109 1.77, Cl108 1.77, Cl107 1.77", "Cl110": "C106 1.77"}, "bader_charges_e": {"C106": 0.54, "Cl110": -0.13}, "homo_lumo_gap_eV": {"r²SCAN+rVV10": 5.31, "HSE06-D3(BJ)": 6.55}}, {"state": "the adsorbed complex", "is": "a minimum off the path, the lowest that was found with the gas whole, which may lie at another site", "energy_eV": -0.49, "lengths_Å": {"C106–Cl110": 1.82, "Cl110–Hf102": 3.1, "Cl110–F34": 2.81}, "bonded_neighbours_Å": {"F34": "Hf98 2.08, Hf102 2.11", "Hf102": "F36 1.88, F30 2.04, F68 2.06, F54 2.07, F34 2.11, F74 2.21, F71 2.22, Cl110 3.10", "C106": "Cl108 1.75, Cl107 1.76, Cl109 1.76, Cl110 1.82", "Cl110": "C106 1.82, Hf102 3.10"}, "bader_charges_e": {"F34": -0.75, "Hf102": 2.9, "C106": 0.53, "Cl110": -0.18, "sum over the atoms from the gas": 0.07}, "gap_eV": {"r²SCAN+rVV10": 4.66, "HSE06-D3(BJ)": 5.81}, "dipole_e_Å": 0.63, "other_bonds_since_the_reactants": "Hf102–Cl110 formed"}, {"state": "the path's start", "is": "a minimum", "energy_eV": -0.44, "lengths_Å": {"Cl110–Hf101": 2.79, "C106–F58": 3.1, "C106–Cl110": 1.88, "F58–Hf101": 1.89}}, {"state": "saddle 1", "is": "a saddle", "energy_eV": -0.01, "lengths_Å": {"Cl110–Hf101": 2.5, "C106–F58": 3.57, "C106–Cl110": 2.85, "F58–Hf101": 1.92}, "angles_deg": {"C106–Cl110–Hf101": 112, "F58–Hf101–Cl110": 81, "Cl110–C106–F58": 52, "Hf101–F58–C106": 104}, "imaginary_wavenumber_per_cm": 23, "bonded_neighbours_Å": {"F58": "Hf101 1.92", "Hf101": "F29 1.90, F58 1.92, F43 2.10, F64 2.12, F81 2.21, F40 2.24, Cl110 2.50", "C106": "Cl109 1.65, Cl107 1.65, Cl108 1.66", "Cl110": "Hf101 2.50"}, "bader_charges_e": {"F58": -0.7, "Hf101": 2.85, "C106": 0.52, "Cl110": -0.61}, "gap_eV": {"r²SCAN+rVV10": 1.84, "HSE06-D3(BJ)": 2.69}, "dipole_e_Å": 1.75}, {"state": "intermediate 1", "is": "a minimum", "energy_eV": -0.2, "lengths_Å": {"Cl110–Hf101": 2.47, "C106–F58": 2.57, "C106–Cl110": 3.82, "F58–Hf101": 1.94}}, {"state": "intermediate 2", "is": "a minimum", "energy_eV": -0.15, "lengths_Å": {"Cl110–Hf101": 2.43, "C106–F58": 2.26, "C106–Cl110": 3.77, "F58–Hf101": 1.97}}, {"state": "saddle 2", "is": "a saddle", "energy_eV": -0.13, "lengths_Å": {"Cl110–Hf101": 2.41, "C106–F58": 1.98, "C106–Cl110": 3.69, "F58–Hf101": 2.03}, "angles_deg": {"C106–Cl110–Hf101": 73, "F58–Hf101–Cl110": 81, "Cl110–C106–F58": 51, "Hf101–F58–C106": 142}, "imaginary_wavenumber_per_cm": 122, "bonded_neighbours_Å": {"F58": "Hf101 2.03", "Hf101": "F29 1.89, F58 2.03, F43 2.09, F64 2.11, F81 2.15, F40 2.24, Cl110 2.41", "C106": "Cl109 1.65, Cl107 1.67, Cl108 1.68", "Cl110": "Hf101 2.41"}, "bader_charges_e": {"F58": -0.67, "Hf101": 2.84, "C106": 0.59, "Cl110": -0.65}, "gap_eV": {"r²SCAN+rVV10": 2.32, "HSE06-D3(BJ)": 3.31}, "dipole_e_Å": 1.55}, {"state": "the path's end", "is": "a minimum", "energy_eV": -0.33, "lengths_Å": {"Cl110–Hf101": 2.37, "C106–F58": 1.44, "C106–Cl110": 3.57, "F58–Hf101": 2.37}, "bonded_neighbours_Å": {"F58": "C106 1.44, Hf101 2.37", "Hf101": "F29 1.88, F43 2.07, F81 2.08, F64 2.11, F40 2.16, F58 2.37, Cl110 2.37", "C106": "F58 1.44, Cl109 1.73, Cl107 1.74, Cl108 1.75", "Cl110": "Hf101 2.37"}, "bader_charges_e": {"F58": -0.65, "Hf101": 2.83, "C106": 0.89, "Cl110": -0.62}, "gap_eV": {"r²SCAN+rVV10": 5.03, "HSE06-D3(BJ)": 6.17}, "dipole_e_Å": 0.81}, {"state": "the surface after the step", "is": "a minimum", "lengths_Å": {"Cl110–Hf101": 2.32}, "bonded_neighbours_Å": {"Hf101": "F29 1.88, F81 2.06, F43 2.07, F40 2.08, F64 2.13, Cl110 2.32", "Cl110": "Hf101 2.32"}, "bader_charges_e": {"Hf101": 2.8, "Cl110": -0.6}, "gap_eV": {"r²SCAN+rVV10": 5.26, "HSE06-D3(BJ)": 6.4}, "band_edges_from_the_vacuum_eV": {"r²SCAN+rVV10": {"highest_filled": -9.15, "lowest_empty": -3.89}, "HSE06-D3(BJ)": {"highest_filled": -9.83, "lowest_empty": -3.43}}, "dipole_e_Å": 0.33}, {"state": "the leaving gas", "is": "a molecule of CCl₃F", "lengths_Å": {"C106–F58": 1.34}, "bonded_neighbours_Å": {"F58": "C106 1.34", "C106": "F58 1.34, Cl108 1.77, Cl109 1.77, Cl107 1.77"}, "bader_charges_e": {"F58": -0.65, "C106": 1.07}, "homo_lumo_gap_eV": {"r²SCAN+rVV10": 5.68, "HSE06-D3(BJ)": 6.89}}]}, "structures": {"about": "Positions in Å of the reacting groups and the atoms that hold them, with the vacuum along +z. The minima and saddles are r²SCAN+rVV10's. The slab is periodic in its plane, so two bonded atoms may be printed a cell apart.", "the path's start": "F29 11.49 6.34 16.39; F40 10.29 8.67 15.71; F43 10.91 7.37 13.75; F58 8.45 7.02 16.50; F64 8.49 6.87 13.81; F81 10.46 4.91 14.17; Hf101 9.91 6.60 15.38; C106 8.50 4.48 18.27; Cl107 6.85 4.98 18.06; Cl108 8.63 2.95 19.12; Cl109 9.47 5.70 19.06; Cl110 9.25 4.17 16.57", "saddle 1": "F29 11.13 6.17 16.65; F40 10.37 8.67 15.73; F43 11.01 7.28 13.87; F58 8.41 7.37 16.47; F64 8.53 7.00 13.73; F81 10.57 4.90 14.14; Hf101 9.76 6.54 15.39; C106 7.29 4.72 18.58; Cl107 5.75 4.32 18.14; Cl108 8.33 3.54 19.11; Cl109 7.67 6.30 18.82; Cl110 8.43 4.51 15.98", "saddle 2": "F29 11.21 6.16 16.57; F40 10.27 8.61 15.63; F43 10.98 7.21 13.81; F58 8.57 7.29 16.73; F64 8.49 7.06 13.80; F81 10.64 4.87 14.15; Hf101 9.80 6.45 15.35; C106 7.82 6.99 18.53; Cl107 8.89 5.81 19.06; Cl108 8.07 8.56 19.06; Cl109 6.31 6.55 18.03; Cl110 8.41 4.53 15.84", "the path's end": "F29 11.27 6.25 16.52; F40 10.17 8.55 15.56; F43 10.93 7.18 13.71; F58 8.59 7.46 17.02; F64 8.47 7.09 13.85; F81 10.64 4.86 14.19; Hf101 9.85 6.43 15.30; C106 8.12 7.29 18.37; Cl107 9.19 6.15 19.14; Cl108 8.24 8.89 19.08; Cl109 6.49 6.73 18.26; Cl110 8.36 4.70 15.93"}, "notes_on_the_results": {"doubts": ["At saddle 1 none of the step's own bonds is clearly forming or breaking: each is either well beyond a bond's length or little changed by the unstable mode, in which Cl109 moves most. So it's either a very loose saddle or that of another motion on the way, such as a group's turning. Values that rest on it are this path's, and a better path may lie lower."]}, "run_times": ["search for a molecule's low forms with the learned potential OrbMol-v2, 2 runs (5 atoms): 11 to 14 s each on 8 vCPUs (AMD EPYC, Intel Xeon).", "search for the step's paths with the learned potential PET-MAD and D3(BJ), 2 runs (110 atoms): 5,829 to 8,496 s each on 16 vCPUs (AMD EPYC, Intel Xeon).", "r²SCAN+rVV10 relaxation, with the learned potential PET-MAD choosing the steps, 15 runs (105 to 110 atoms): 44 to 214 s each on 16 vCPUs (AMD EPYC, AMD EPYC 9755, Intel Xeon, Intel Xeon 6975P-C).", "r²SCAN+rVV10 single point, with a search for lower electronic states, 25 runs (105 to 110 atoms): 84 to 231 s each on 16 vCPUs (AMD EPYC, AMD EPYC 9755, Intel Xeon, Intel Xeon 6975P-C).", "r²SCAN+rVV10 relaxation of a molecule in the DFT code, with the learned potential PET-MAD choosing the steps, 4 runs (5 atoms): 18 to 25 s each on 8 vCPUs (AMD EPYC, AMD EPYC 9755).", "r²SCAN+rVV10 single point of a molecule in the DFT code, with a search for lower electronic states, 6 runs (5 atoms): 23 to 69 s each on 8 vCPUs (AMD EPYC, AMD EPYC 9755, Intel Xeon).", "r²SCAN+rVV10 search for saddles and their ends in the DFT code, with the learned potential PET-MAD choosing the steps, 2 runs (110 atoms): 6,268 to 6,422 s each on 16 vCPUs (AMD EPYC 9755, Intel Xeon 6975P-C).", "rev-vdW-DF2 single point of a molecule in the DFT code, with a search for lower electronic states, 5 runs (5 atoms): 20 to 24 s each on 8 vCPUs (AMD EPYC).", "RPBE single point of a molecule in the DFT code, with a search for lower electronic states, 5 runs (5 atoms): 8 to 12 s each on 8 vCPUs (AMD EPYC).", "HSE06-D3(BJ) single point of a molecule in the DFT code, with a search for lower electronic states, 5 runs (5 atoms): 16 to 28 s each on 8 vCPUs (AMD EPYC).", "ωB97M-V single point of a molecule in the DFT code, with a search for lower electronic states, 4 runs (5 atoms): 34 to 234 s each on 8 vCPUs (AMD EPYC, Intel Xeon).", "rev-vdW-DF2 single point, with a search for lower electronic states, 3 runs (105 atoms): 50 to 75 s each on 16 vCPUs (AMD EPYC).", "RPBE single point, with a search for lower electronic states, 3 runs (105 atoms): 32 to 46 s each on 16 vCPUs (AMD EPYC).", "HSE06-D3(BJ) single point, with a search for lower electronic states, 3 runs (105 atoms): 19 to 21 s each on one H200.", "ωB97M-V single point, with a search for lower electronic states, 3 runs (105 atoms): 39 to 47 s each on one H200.", "rev-vdW-DF2 single points on 5 structures in the DFT code, with a search for lower electronic states (110 atoms): 415 s on 16 vCPUs (Intel Xeon).", "RPBE single points on 5 structures in the DFT code, with a search for lower electronic states (110 atoms): 216 s on 16 vCPUs (AMD EPYC).", "HSE06-D3(BJ) single points on 5 structures in the DFT code, with a search for lower electronic states (110 atoms): 111 s on one H100.", "ωB97M-V single points on 5 structures in the DFT code, with a search for lower electronic states (110 atoms): 242 s on one H100.", "r²SCAN+rVV10 force constants by finite differences in the DFT code, 9 runs (105 to 110 atoms): 408 to 1,375 s each on 16 vCPUs (AMD EPYC, AMD EPYC 9755, Intel Xeon 6975P-C).", "r²SCAN+rVV10 force constants by finite differences in the DFT code, 3 runs (5 atoms): 84 to 105 s each on 8 vCPUs (AMD EPYC).", "rev-vdW-DF2 single points on 4 structures in the DFT code, with a search for lower electronic states (110 atoms): 369 s on 16 vCPUs (Intel Xeon 6975P-C).", "RPBE single points on 4 structures in the DFT code, with a search for lower electronic states (110 atoms): 239 s on 16 vCPUs (Intel Xeon 6975P-C).", "HSE06-D3(BJ) single points on 4 structures in the DFT code, with a search for lower electronic states (110 atoms): 77 s on one H100.", "search for bound states with the learned potential PET-MAD and D3(BJ) (110 atoms): 418 s on 16 vCPUs (AMD EPYC).", "search for low forms with the learned potential PET-MAD and D3(BJ) (105 atoms): 1,196 s on 16 vCPUs (AMD EPYC).", "r²SCAN+rVV10 relaxation of a molecule in the DFT code, with the learned potential OrbMol-v2 choosing the steps, 2 runs (5 atoms): 18 to 26 s each on 16 vCPUs (AMD EPYC)."]}